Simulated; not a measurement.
{"formula": "Ti3Nb2", "space_group": "I4/mmm", "property": "plasma frequency and Fermi velocity", "method": {"name": "r²SCAN", "program": "The DFT code and BoltzTraP2 26.3.1", "known_error": "In our tests on 28 metals, its plasma frequencies missed the measured ones by 13% in the median and were mostly too high, most of all in the magnets Fe and FeSn, at 1.7 and 2.6 times the measured."}, "notes": ["BoltzTraP2 interpolated the bands from 1368 irreducible k-points. The sums over the Fermi surface are at 300 K, without spin–orbit coupling. The plasma frequency is Drude's, unscreened. All electrons are taken to have one mean free path λ, which isn't calculated. Correlations that make electrons heavier are left out.", "These are the figures of the magnetic order that is given, and can change much with that order."], "caution": "The crystal's structure or ground state is in some doubt; see the notes after the results.", "values": {"plasma_frequency_eV": 3.57, "rms_fermi_velocity_1e5_m_per_s": 2.75, "resistivity_times_mean_free_path_1e-16_ohm_m2": 11.6, "lowest_plasma_frequency_eV": 2.91, "highest_plasma_frequency_eV": 3.86, "resistivity_times_mean_free_path_along_best_axis_1e-16_ohm_m2": 10.1, "resistivity_times_mean_free_path_along_worst_axis_1e-16_ohm_m2": 16.7}, "structure": {"cell": {"a": 3.334, "c": 15.979}, "sites": [["Ti", "2a", 0, 0, 0], ["Ti", "4e", 0, 0, 0.1964], ["Nb", "4e", 0, 0, 0.3998]], "relaxed_in": "r²SCAN", "starting_structure": "a calculated one from the Alexandria database"}, "ground_state": {"method": "r²SCAN", "program": "dft", "energy_above_hull_meV_per_atom": 78, "magnetic_order": "antiferromagnetic"}, "notes_on_the_results": {"notes": ["The plasma frequency is 3.86 eV in the ab plane and 2.91 along c, with a root mean square of 3.57. On their own k-mesh, these sums have 1.14 states per eV and atom at the Fermi level.", "The resistivity times λ is 10.1 × 10⁻¹⁶ Ω m² in the ab plane and 16.7 along c, with a harmonic mean of 11.6.", "The remaining notes are on the crystal's structure and ground state.", "Only some starts reach its moments, and DFT often gives such a metal moments that the real one lacks, so this one's may not be real.", "In its magnetic order, a distortion strains the crystal by up to 0.3%, which is averaged out in the structure that is given."]}, "run_times": {"this_property": ["r²SCAN single point with band energies, 8 runs (10 atoms, 512 k-points, spin-polarised): from 71 s (bands at 84 k-points) to 2.1 min (bands at 320 k-points) on 16 vCPUs (AMD EPYC), summing to 13 min.", "BoltzTraP2, band interpolation and Boltzmann transport, 4 runs (10 atoms, 24 bands): from 7 s (84 irreducible k-points) to 20 s (1,368 irreducible k-points) on 4 vCPUs (AMD EPYC), summing to 41 s.", "Together these used 3.6 vCPU-hours."]}}